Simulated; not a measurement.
{"material": "amorphous B₀.₇Ga₀.₃O₁.₅ on monolayer MoS₂", "family": "amorphous insulators on monolayer channels", "design": {"channel": "MoS2", "host": "B", "guest": "Ga", "share": 0.3, "nitrogen": 0}, "what": "one periodic stack of amorphous B₀.₇Ga₀.₃O₁.₅ and monolayer MoS₂, with two interfaces", "formula": "Ga17Mo12B39H8O88S24", "method": "A stack is periodic, with one perfect trigonal prismatic sheet of 12 formula units between the two faces of a film of the insulator. The film was melted and quenched alone by the learned potential PET-MAD, with every mass set to 25 u, and four hydrogens on each face, which extra anions balance (two H₂O in an oxide). Restraints kept it within 21 Å, the anions apart, and each hydrogen on an anion near its face. That potential, with D3's dispersion, laid the sheet on the film and set the stack's height. Then r²SCAN+rVV10 relaxed its atoms for up to about eight steps at Γ, and r²SCAN at one other k-point lined up the sheet and the film's middle by the potentials at their atoms. The insulator's edges are medians over 6 cells of the glass alone, which PET-MAD quenched and r²SCAN relaxed. They are from PBE0 with 1/ε∞ of exact exchange, in one snapshot of PET-MAD's zero-point and 300 K vibrations. The sheet is cut from the 2H crystal, as r²SCAN+rVV10 relaxes that. Its edges are the free sheet's in HSE06, each moved as spin–orbit coupling moves r²SCAN's. The code is our DFT code, but for the crystal, the spin–orbit shifts and the glass's ε∞, which are VASP's.", "check_against_measurements": {"summary": "This method failed its check, against 20 barriers for holes by photoemission on MoS₂ and WS₂ of one or more layers. A change of insulator was 1.31 eV off (root mean square), where 0.5 was allowed and predicting no change gives 1.28. The values were 1.0 eV off, and the worst, one each of TiO₂ and ZnO, 2.5 eV. Three changes of channel on silica were 0.95 eV off, against 0.57. Six conduction edges by internal photoemission were from 0.4 eV too low to 1.4 eV too high. These figures are from before hydrogen was tethered to the anions in the melt. The channel's gap, which the barrier for electrons subtracts, is unchecked, as are the density, the permittivity and the bonds.", "properties": {}}, "caveats": ["The barriers rest on the dipoles of the film's faces, which the potential and the assumed amount of hydrogen set, and the standard errors leave that out. The potential feels no long-range field, and nothing keeps a film unpolarised. So a stack's barriers are for the film's middle, between faces whose own can differ by 2 eV. An insulator that is grown on a sheet may meet it quite differently, and its screening of the sheet's gap isn't included.", "A stack has a gap if r²SCAN gives it over 0.3 eV at its one k-point. The others are averaged in, and the mean is unsound if they are the majority.", "By our own rule, a cell is partly crystallised if its cations' strongest Bragg peak is over half a perfect crystal's. Glassy ones have 0.15 to 0.4 of it, and some lie between.", "The hybrid's gaps of these glasses can miss those of real films by about 2 eV either way. Silica's is 9.9 eV against a measured 8.9 (Afanas'ev and Stesmans, 2000).", "The quick quench leaves defects in some films, such as molecules of water, or silicon with under four anions."], "this_stack": {"electron_barrier_ev": 1.468, "hole_barrier_ev": 4.448, "r2scan_gap_at_one_k_point_ev": 2.134}, "mean_of_all_stacks": {"electron_barrier_ev": 2.111, "hole_barrier_ev": 3.804, "percent_with_a_gap": 93.75}, "partly_crystallised": false, "strongest_bragg_peak_of_the_cations": 0.144, "closest_pair_across_without_hydrogen": {"atoms": "S–O", "angstrom": 3.06}, "hydrogens_on_no_anion": 0, "oxygens_with_two_or_more_hydrogens": 2, "quench_ps": 15.6, "structure_from_learned_potential": {"lattice_angstrom": [[11.0, 0.0, 0.0], [-5.5, 9.526, 0.0], [0.0, 0.0, 26.067]], "sites_fractional": [["Mo", 0.1489, 0.6545, 0.0645], ["S", 0.8148, 0.3211, 0.004], ["S", 0.8156, 0.3224, 0.1234], ["Mo", 0.3155, 0.9875, 0.0642], ["S", 0.9831, 0.6544, 0.0043], ["S", 0.9813, 0.6549, 0.1235], ["Mo", 0.1493, 0.155, 0.0635], ["S", 0.8144, 0.821, 0.0042], ["S", 0.8146, 0.8215, 0.123], ["Mo", 0.3155, 0.4879, 0.0644], ["S", 0.9817, 0.155, 0.0039], ["S", 0.9819, 0.1555, 0.1222], ["Mo", 0.4807, 0.8199, 0.0649], ["S", 0.1502, 0.4894, 0.0045], ["S", 0.1486, 0.4876, 0.1239], ["Mo", 0.4823, 0.3215, 0.0639], ["S", 0.1494, 0.9879, 0.004], ["S", 0.1476, 0.9876, 0.123], ["Mo", 0.6473, 0.6534, 0.0638], ["S", 0.3163, 0.3224, 0.0043], ["S", 0.3155, 0.3209, 0.1237], ["Mo", 0.814, 0.9878, 0.0635], ["S", 0.4805, 0.6542, 0.0047], ["S", 0.4818, 0.6536, 0.1242], ["Mo", 0.6483, 0.1546, 0.0641], ["S", 0.3153, 0.8203, 0.0051], ["S", 0.3146, 0.8215, 0.1244], ["Mo", 0.8154, 0.488, 0.0636], ["S", 0.4819, 0.1544, 0.0044], ["S", 0.4822, 0.1554, 0.1237], ["Mo", 0.9818, 0.8208, 0.0635], ["S", 0.6485, 0.4876, 0.0041], ["S", 0.6494, 0.4879, 0.1233], ["Mo", 0.9821, 0.3224, 0.0635], ["S", 0.6451, 0.9859, 0.0051], ["S", 0.6489, 0.9883, 0.1239], ["O", 0.7232, 0.4056, 0.7344], ["O", 0.3748, 0.2648, 0.4626], ["O", 0.357, 0.7895, 0.521], ["Ga", 0.0903, 0.2845, 0.7225], ["O", 0.4892, 0.2341, 0.5528], ["O", 0.0883, 0.2674, 0.3286], ["O", 0.3983, 0.3113, 0.2928], ["O", 0.0321, 0.0029, 0.5803], ["O", 0.8758, 0.1415, 0.5836], ["O", 0.1282, 0.2641, 0.6485], ["B", 0.8124, 0.5954, 0.5986], ["O", 0.0199, 0.4289, 0.5756], ["B", 0.4068, 0.0287, 0.3662], ["B", 0.3097, 0.9158, 0.6412], ["O", 0.1137, 0.1526, 0.2264], ["B", 0.4218, 0.2641, 0.3376], ["B", 0.0397, 0.9992, 0.727], ["O", 0.3676, 0.1696, 0.7441], ["B", 0.6787, 0.6586, 0.426], ["O", 0.5517, 0.8915, 0.4645], ["O", 0.6048, 0.6125, 0.4698], ["O", 0.809, 0.0359, 0.3952], ["O", 0.7991, 0.6428, 0.4207], ["B", 0.9156, 0.3327, 0.7927], ["O", 0.4378, 0.5503, 0.5343], ["O", 0.6249, 0.9284, 0.8227], ["O", 0.8076, 0.225, 0.8169], ["O", 0.0052, 0.5885, 0.7122], ["O", 0.6325, 0.0701, 0.6146], ["O", 0.4983, 0.1257, 0.8082], ["B", 0.9094, 0.0075, 0.4087], ["B", 0.8591, 0.3919, 0.5913], ["B", 0.4564, 0.9009, 0.4938], ["Ga", 0.7604, 0.4568, 0.3994], ["O", 0.8512, 0.4359, 0.257], ["O", 0.7826, 0.3356, 0.5475], ["B", 0.102, 0.6528, 0.6737], ["O", 0.0108, 0.1071, 0.5023], ["O", 0.6477, 0.058, 0.7245], ["O", 0.182, 0.0483, 0.5078], ["B", 0.3475, 0.1271, 0.6946], ["O", 0.708, 0.137, 0.2429], ["O", 0.539, 0.06, 0.3759], ["O", 0.2955, 0.5467, 0.3611], ["B", 0.293, 0.485, 0.4041], ["O", 0.0849, 0.5116, 0.2809], ["Ga", 0.6515, 0.0311, 0.4191], ["B", 0.1069, 0.2376, 0.3751], ["B", 0.3077, 0.4395, 0.56], ["Ga", 0.6413, 0.799, 0.782], ["B", 0.3228, 0.5691, 0.7498], ["B", 0.0668, 0.0424, 0.5309], ["O", 0.2877, 0.905, 0.3791], ["O", 0.7518, 0.0566, 0.8981], ["O", 0.2011, 0.3364, 0.5298], ["B", 0.7327, 0.0101, 0.7095], ["O", 0.0032, 0.4552, 0.8148], ["O", 0.3616, 0.0172, 0.6803], ["O", 0.045, 0.7995, 0.3974], ["O", 0.3677, 0.5459, 0.448], ["O", 0.2544, 0.0029, 0.8109], ["B", 0.5434, 0.9291, 0.6148], ["O", 0.1428, 0.5716, 0.6481], ["O", 0.889, 0.8826, 0.4288], ["Ga", 0.5371, 0.3726, 0.6007], ["O", 0.6799, 0.5376, 0.5802], ["O", 0.0522, 0.1074, 0.3992], ["O", 0.3584, 0.8678, 0.8864], ["B", 0.481, 0.3179, 0.4298], ["B", 0.3762, 0.0988, 0.787], ["O", 0.4749, 0.3541, 0.3793], ["B", 0.8421, 0.1613, 0.2387], ["B", 0.6685, 0.6103, 0.2628], ["O", 0.5766, 0.3295, 0.6624], ["Ga", 0.3359, 0.0572, 0.5407], ["O", 0.2956, 0.1882, 0.6603], ["O", 0.6733, 0.6516, 0.7858], ["O", 0.4722, 0.6309, 0.7529], ["O", 0.561, 0.4968, 0.2419], ["Ga", 0.1928, 0.2232, 0.4694], ["B", 0.1347, 0.8889, 0.7917], ["O", 0.0995, 0.7617, 0.8104], ["O", 0.7395, 0.4729, 0.3312], ["B", 0.9135, 0.7868, 0.4001], ["B", 0.712, 0.7332, 0.3401], ["B", 0.7992, 0.4999, 0.2849], ["B", 0.8727, 0.3122, 0.4473], ["B", 0.137, 0.5097, 0.6033], ["B", 0.9834, 0.0396, 0.2315], ["O", 0.9871, 0.3252, 0.4702], ["O", 0.8294, 0.2945, 0.6358], ["O", 0.4009, 0.8661, 0.6266], ["O", 0.8638, 0.0496, 0.235], ["B", 0.6748, 0.9345, 0.873], ["B", 0.4684, 0.5683, 0.4813], ["B", 0.5634, 0.5699, 0.7553], ["O", 0.3014, 0.0498, 0.2308], ["O", 0.203, 0.3367, 0.411], ["O", 0.2466, 0.9502, 0.5973], ["Ga", 0.9605, 0.8044, 0.2834], ["O", 0.581, 0.8344, 0.5976], ["O", 0.8929, 0.7353, 0.6017], ["O", 0.953, 0.2954, 0.2382], ["Ga", 0.6278, 0.238, 0.5069], ["O", 0.2678, 0.5336, 0.5869], ["B", 0.6134, 0.3989, 0.7079], ["Ga", 0.0981, 0.6171, 0.7796], ["O", 0.8562, 0.7898, 0.344], ["Ga", 0.8555, 0.3993, 0.696], ["O", 0.3382, 0.4763, 0.2583], ["Ga", 0.9665, 0.0775, 0.6301], ["O", 0.737, 0.1972, 0.46], ["O", 0.6134, 0.3484, 0.447], ["O", 0.8717, 0.5142, 0.6157], ["O", 0.0472, 0.1155, 0.7473], ["O", 0.255, 0.4312, 0.7383], ["B", 0.779, 0.1454, 0.6234], ["O", 0.6497, 0.8075, 0.8903], ["O", 0.9623, 0.9056, 0.2315], ["O", 0.8195, 0.0797, 0.6664], ["O", 0.2724, 0.6554, 0.759], ["O", 0.5383, 0.4622, 0.7246], ["O", 0.1252, 0.8405, 0.3101], ["O", 0.9394, 0.315, 0.738], ["Ga", 0.0584, 0.8693, 0.6242], ["B", 0.9651, 0.4152, 0.2593], ["O", 0.3821, 0.1263, 0.3407], ["O", 0.6328, 0.6971, 0.3834], ["O", 0.16, 0.7927, 0.6631], ["B", 0.4264, 0.4299, 0.2652], ["O", 0.4617, 0.0328, 0.4998], ["O", 0.3534, 0.3723, 0.6027], ["O", 0.8044, 0.6225, 0.2594], ["O", 0.8879, 0.4076, 0.4114], ["O", 0.0559, 0.9024, 0.7535], ["Ga", 0.4227, 0.7103, 0.5653], ["Ga", 0.6372, 0.0967, 0.7909], ["O", 0.7448, 0.9037, 0.7286], ["Ga", 0.1994, 0.4488, 0.3028], ["B", 0.1514, 0.8488, 0.3619], ["O", 0.6518, 0.7036, 0.2926], ["B", 0.2603, 0.2769, 0.6393], ["Ga", 0.9937, 0.2667, 0.5334], ["O", 0.0148, 0.9706, 0.674], ["H", 0.2597, 0.9822, 0.2584], ["H", 0.6411, 0.0381, 0.2436], ["H", 0.3815, 0.1278, 0.2468], ["H", 0.1841, 0.1227, 0.2262], ["H", 0.7858, 0.1401, 0.8764], ["H", 0.6993, 0.8107, 0.9213], ["H", 0.3353, 0.9215, 0.8629], ["H", 0.2719, 0.7798, 0.889]]}, "structure_after_r2scan": {"lattice_angstrom": [[11.0, 0.0, 0.0], [-5.5, 9.526, 0.0], [0.0, 0.0, 26.067]], "sites_fractional": [["Mo", 0.1248, 0.6121, 0.0647], ["S", 0.7915, 0.2788, 0.0041], ["S", 0.7915, 0.2789, 0.124], ["Mo", 0.2919, 0.9458, 0.0644], ["S", 0.959, 0.6122, 0.0044], ["S", 0.9577, 0.6127, 0.1243], ["Mo", 0.1252, 0.1121, 0.064], ["S", 0.7911, 0.7789, 0.0041], ["S", 0.791, 0.778, 0.1238], ["Mo", 0.2915, 0.4453, 0.0645], ["S", 0.9583, 0.1122, 0.0041], ["S", 0.9583, 0.1122, 0.1234], ["Mo", 0.4581, 0.7783, 0.0649], ["S", 0.1254, 0.4462, 0.0046], ["S", 0.1247, 0.4449, 0.1245], ["Mo", 0.4585, 0.2788, 0.0639], ["S", 0.1256, 0.9457, 0.0041], ["S", 0.1247, 0.9452, 0.1236], ["Mo", 0.6243, 0.6115, 0.064], ["S", 0.2917, 0.2793, 0.0043], ["S", 0.292, 0.2783, 0.1241], ["Mo", 0.7911, 0.9454, 0.0641], ["S", 0.4573, 0.612, 0.0045], ["S", 0.4584, 0.6114, 0.1245], ["Mo", 0.6251, 0.1119, 0.0641], ["S", 0.2918, 0.7787, 0.005], ["S", 0.2913, 0.7792, 0.1247], ["Mo", 0.7917, 0.4455, 0.064], ["S", 0.4585, 0.1119, 0.0042], ["S", 0.4592, 0.1127, 0.124], ["Mo", 0.9585, 0.779, 0.0639], ["S", 0.625, 0.4453, 0.004], ["S", 0.6251, 0.4452, 0.1238], ["Mo", 0.9583, 0.2791, 0.064], ["S", 0.6231, 0.9438, 0.0048], ["S", 0.6254, 0.9458, 0.1246], ["O", 0.7508, 0.4409, 0.7305], ["O", 0.3753, 0.2729, 0.4645], ["O", 0.361, 0.8036, 0.5238], ["Ga", 0.1092, 0.3183, 0.7196], ["O", 0.494, 0.2464, 0.5544], ["O", 0.0781, 0.2717, 0.3303], ["O", 0.3836, 0.3094, 0.2955], ["O", 0.0335, 0.0065, 0.5822], ["O", 0.882, 0.149, 0.5825], ["O", 0.1372, 0.2836, 0.6457], ["B", 0.8193, 0.6086, 0.6051], ["O", 0.0203, 0.4363, 0.5731], ["B", 0.4028, 0.0285, 0.367], ["B", 0.3259, 0.9403, 0.6452], ["O", 0.115, 0.1577, 0.2317], ["B", 0.4127, 0.2615, 0.3386], ["B", 0.0553, 0.0337, 0.7307], ["O", 0.3616, 0.1829, 0.7444], ["B", 0.6769, 0.6596, 0.4237], ["O", 0.5531, 0.9004, 0.4659], ["O", 0.6008, 0.612, 0.4671], ["O", 0.8076, 0.0377, 0.3953], ["O", 0.7966, 0.6436, 0.4187], ["B", 0.9315, 0.3504, 0.7889], ["O", 0.4387, 0.5641, 0.5322], ["O", 0.6448, 0.9583, 0.8223], ["O", 0.8181, 0.2545, 0.8143], ["O", 0.0458, 0.5928, 0.7054], ["O", 0.6401, 0.0799, 0.6127], ["O", 0.516, 0.1574, 0.8019], ["B", 0.909, 0.01, 0.4083], ["B", 0.8586, 0.3978, 0.5899], ["B", 0.4596, 0.9125, 0.4954], ["Ga", 0.7575, 0.457, 0.3985], ["O", 0.8361, 0.4253, 0.2562], ["O", 0.783, 0.348, 0.5458], ["B", 0.1266, 0.6856, 0.6685], ["O", 0.0162, 0.1128, 0.5039], ["O", 0.657, 0.0695, 0.7232], ["O", 0.1858, 0.0523, 0.5099], ["B", 0.3608, 0.1542, 0.6939], ["O", 0.7055, 0.1241, 0.2589], ["O", 0.5367, 0.0651, 0.3773], ["O", 0.2853, 0.5512, 0.3599], ["B", 0.289, 0.4924, 0.4028], ["O", 0.0716, 0.509, 0.2796], ["Ga", 0.6518, 0.0362, 0.4188], ["B", 0.1045, 0.2437, 0.376], ["B", 0.3112, 0.4523, 0.5585], ["Ga", 0.6666, 0.8234, 0.7865], ["B", 0.3503, 0.6022, 0.7458], ["B", 0.0709, 0.0473, 0.5327], ["O", 0.2864, 0.9013, 0.3785], ["O", 0.7457, 0.0824, 0.9014], ["O", 0.2046, 0.3472, 0.529], ["B", 0.7467, 0.0255, 0.7104], ["O", 0.0368, 0.4671, 0.8098], ["O", 0.3903, 0.0548, 0.6785], ["O", 0.0444, 0.8002, 0.3973], ["O", 0.3664, 0.5576, 0.446], ["O", 0.2786, 0.9837, 0.8003], ["B", 0.5495, 0.9397, 0.6164], ["O", 0.1536, 0.6436, 0.6233], ["O", 0.8898, 0.8851, 0.4274], ["Ga", 0.5457, 0.3884, 0.6011], ["O", 0.6899, 0.5584, 0.5843], ["O", 0.052, 0.114, 0.4005], ["O", 0.3401, 0.815, 0.8748], ["B", 0.4795, 0.3212, 0.4307], ["B", 0.3874, 0.1078, 0.7821], ["O", 0.4708, 0.3522, 0.3801], ["B", 0.8386, 0.153, 0.2471], ["B", 0.6629, 0.6091, 0.2631], ["O", 0.5854, 0.3471, 0.6634], ["Ga", 0.341, 0.0685, 0.543], ["O", 0.3081, 0.2128, 0.6589], ["O", 0.6957, 0.6739, 0.7872], ["O", 0.4963, 0.6565, 0.7542], ["O", 0.5531, 0.4922, 0.2457], ["Ga", 0.1928, 0.2284, 0.4691], ["B", 0.1402, 0.8938, 0.7865], ["O", 0.0805, 0.7578, 0.7995], ["O", 0.7309, 0.4683, 0.3308], ["B", 0.9132, 0.7887, 0.3984], ["B", 0.714, 0.7391, 0.3384], ["B", 0.7889, 0.4937, 0.284], ["B", 0.8734, 0.3164, 0.4469], ["B", 0.14, 0.5367, 0.5944], ["B", 0.9871, 0.0411, 0.2358], ["O", 0.9879, 0.3264, 0.469], ["O", 0.8347, 0.3014, 0.6337], ["O", 0.4107, 0.8827, 0.6308], ["O", 0.865, 0.0446, 0.2441], ["B", 0.6944, 0.9659, 0.8726], ["B", 0.4669, 0.5776, 0.479], ["B", 0.5867, 0.5951, 0.7562], ["O", 0.2969, 0.0346, 0.2304], ["O", 0.2052, 0.3435, 0.4107], ["O", 0.2543, 0.9629, 0.6004], ["Ga", 0.96, 0.7979, 0.2814], ["O", 0.5835, 0.8413, 0.5998], ["O", 0.9022, 0.7439, 0.6177], ["O", 0.9429, 0.2884, 0.2389], ["Ga", 0.6282, 0.2452, 0.5065], ["O", 0.2691, 0.545, 0.5861], ["B", 0.6332, 0.4249, 0.7073], ["Ga", 0.126, 0.6341, 0.7775], ["O", 0.858, 0.7927, 0.3426], ["Ga", 0.8731, 0.4216, 0.6908], ["O", 0.33, 0.4761, 0.2585], ["Ga", 0.9781, 0.0941, 0.6309], ["O", 0.7378, 0.2021, 0.4598], ["O", 0.6126, 0.3525, 0.4474], ["O", 0.8711, 0.5168, 0.6174], ["O", 0.0664, 0.1542, 0.7478], ["O", 0.2777, 0.4705, 0.7259], ["B", 0.7857, 0.1532, 0.6222], ["O", 0.6901, 0.8436, 0.8851], ["O", 0.969, 0.908, 0.2318], ["O", 0.8264, 0.0884, 0.6653], ["O", 0.3037, 0.6906, 0.7573], ["O", 0.5576, 0.4859, 0.7254], ["O", 0.1217, 0.8297, 0.3098], ["O", 0.946, 0.3274, 0.7341], ["Ga", 0.0716, 0.8894, 0.6305], ["B", 0.9523, 0.4084, 0.2584], ["O", 0.3742, 0.1238, 0.3421], ["O", 0.6341, 0.7034, 0.3819], ["O", 0.1837, 0.8288, 0.674], ["B", 0.4164, 0.4276, 0.267], ["O", 0.4649, 0.0446, 0.5007], ["O", 0.363, 0.3921, 0.6007], ["O", 0.7979, 0.6187, 0.2593], ["O", 0.8889, 0.4143, 0.412], ["O", 0.0604, 0.9388, 0.7618], ["Ga", 0.4271, 0.722, 0.5664], ["Ga", 0.6513, 0.1195, 0.7885], ["O", 0.7698, 0.929, 0.7327], ["Ga", 0.1894, 0.4503, 0.3016], ["B", 0.1497, 0.8439, 0.3614], ["O", 0.6527, 0.7089, 0.2913], ["B", 0.27, 0.2984, 0.6376], ["Ga", 0.998, 0.2737, 0.5328], ["O", 0.0358, 0.0002, 0.6776], ["H", 0.261, 0.976, 0.2609], ["H", 0.6454, 0.0247, 0.2643], ["H", 0.3965, 0.0944, 0.236], ["H", 0.1865, 0.1303, 0.229], ["H", 0.773, 0.1689, 0.8825], ["H", 0.733, 0.8394, 0.917], ["H", 0.3221, 0.8771, 0.8536], ["H", 0.3172, 0.8281, 0.9094]]}, "definitions": "The barrier for holes is the channel's valence edge less the insulator's, and that for electrons is the insulator's conduction edge less the channel's. By our own rule, the glass's valence edge passes over one filled level for every 20 anions, which in oxides usually puts it 0.2 to 0.7 eV under the highest, and with nitrogen can put it further. Its conduction edge passes over up to as many empty levels that are spread over fewer than ten atoms.", "run_times": ["r²SCAN and HSE06 on the channel in our DFT code, 2 runs (3 to 12 atoms): 8 to 30 s each on 16 vCPUs (AMD EPYC, Intel Xeon).", "melt, quench and vibrations of the glass with PET-MAD, 6 runs (125 atoms): 2,180 to 3,093 s each on 4 vCPUs (AMD EPYC).", "r²SCAN relaxation of the glass in our DFT code, 6 runs (125 atoms): 155 to 1,099 s each on 16 vCPUs (AMD EPYC, Intel Xeon).", "levels of the glass in our DFT code, once with HSE06 and twice with dielectric-dependent PBE0, 6 runs (125 atoms): 284 to 524 s each on 16 vCPUs (AMD EPYC).", "melt and quench of the film with PET-MAD, 16 runs (152 atoms): 1,976 to 7,142 s each on 4 vCPUs (AMD EPYC).", "relaxation of the sheet on the film with PET-MAD and D3, 16 runs (188 atoms): 478 to 788 s each on 4 vCPUs (AMD EPYC, Intel Xeon).", "r²SCAN+rVV10 relaxation of the stack in our DFT code, 16 runs (188 atoms): 61 to 130 s each on 16 vCPUs (AMD EPYC)."]}